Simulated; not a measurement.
{"material": "amorphous SiO₂/largely crystalline HfO₂ with an oxide layer of 75% Zr and 25% Y", "family": "dipole layers between amorphous silica and largely crystalline hafnia", "design": {"dopant": "Y", "codopant": "Zr", "share": 75}, "added_cations_1e14_per_cm2": {"Y": 1.81, "Zr": 5.44}, "method": "Learned potentials made this structure. NEP89 quenched the two films, and PET-MAD relaxed them, and then, with every mass set to 25 u, melted the middle of the stack at 5000 K, held it at 3200 K for 4.5 ps, cooled it to 1400 K in 9 ps and then to 100 K, and relaxed it. r²SCAN at 500 eV (PAW, Γ point, dipole correction) then relaxed it for up to 12 steps, towards 0.12 eV/Å. Atoms tagged 0 stayed where the potentials put them, and those tagged 2 moved as one body. The undoped stacks' and crystalline oxides' values were calculated beforehand in the DFT code, with the same PAW files. A threshold shift is the vacuum step of a blank, which is the same stack with a layer of HfO₂, less this stack's.", "check_against_measurements": "This method missed its check: for six elements, differences between mean shifts were 0.32 V off, where 0.25 was allowed and predicting no change gives 0.44. That supports a large change's direction, and not its size. The other quantities are unchecked. Measured with Y alone, in other stacks: −0.14 V for 0.1 nm of its oxide, and −0.22 V for 0.7 nm (Zheng et al., IEEE Transactions on Electron Devices, 2022). No measured shift was compared for Zr.", "limits": "There is no silicon channel, gate metal or fixed charge, and the layer was put at the interface by hand. The potentials have no explicit long-range electrostatics. PET-MAD's energies favour large dipoles more than r²SCAN's do, so it probably exaggerates differences between layers. The slab's free faces can set its gap. The melt's height is fixed by an assumed volume for each oxide, which the added thickness mostly repeats.", "note": "This is one small glass. Its step scatters from glass to glass by 0.6 to 1.2 V, depending on the layer, so only the mean of many is a prediction. A state's shares are as the DFT code divides it among the atoms, and another division would give other shares.", "zero_of_the_shifts": "The blank only adds HfO₂ to HfO₂, which should shift nothing, yet its vacuum step lies 0.26 ± 0.05 V from that of the stack with no layer, for an unknown cause. So the zero of these shifts is unsure by about that much, and those from the blank were mostly more negative than the measured ones. This layer's mean shift is negative from the blank and positive from the stack with no layer, so the calculation doesn't show which way it moves a threshold.", "threshold_shift_of_all_cells_V": {"mean": -0.12, "standard_error": 0.061, "cells": 127, "mean_from_the_stack_with_no_layer": 0.141}, "r2SCAN": {"vacuum_step_hafnia_less_silica_eV": -1.8, "slab_gap_eV": 3.962, "highest_filled_state_shares": {"O": 0.95, "Si": 0.01, "Hf": 0.01, "Zr": 0.03, "Y": 0.01}, "lowest_empty_state_shares": {"O": 0.4, "Si": 0.0, "Hf": 0.6, "Zr": 0.0, "Y": 0.0}, "threshold_shift_V": 1.033, "largest_force_left_eV_per_angstrom": 0.118, "dopants": {"Y": {"effective_coordination_number": 4.96, "oxygen_bond_angstrom": 2.252, "share_of_its_oxygens_on_Si": 0.18, "share_of_its_oxygens_on_Hf": 0.73}, "Zr": {"effective_coordination_number": 5.09, "oxygen_bond_angstrom": 2.063, "share_of_its_oxygens_on_Si": 0.32, "share_of_its_oxygens_on_Hf": 0.6}}, "Si_O_Si_bridges": 42, "oxygens_on_one_Si": 12, "O_O_bonds": 0}, "structure_from_the_learned_potentials": {"cell_angstrom": [10.5, 10.5, 29.0], "elements": "O Si Si O O Si Si O O Si O O O O O O Si Si O O O O O Si O O O O O Si O O Si Si Si O O O O O Si O Si O O Si O Si O O O O O O Si Si Si O Si O Si O O O O O Si Si Si O O O O O Hf O O O O O Hf O Hf O Hf O O O O Hf O O O O O Hf O Hf Hf O Hf O O Hf Hf O O O O Hf O O Hf O O Hf Hf O Hf Hf O Hf Hf O O O Hf O O O O Hf O Hf O O Hf Hf O O O O O O Zr O Zr O O O Y Y O Zr O O O Zr O Zr Zr O O O O O O", "tags": "10001001011011011111001100001111101001110010110010011001110010110010011122221221212122121122222112222121121211221221121211111121211221122211111111111111111111111111111", "positions_angstrom": [[8.976, 4.225, 12.908], [0.858, 0.258, 6.439], [0.683, 7.931, 6.091], [0.767, 7.976, 7.721], [3.532, 2.101, 12.878], [5.648, 7.048, 6.346], [1.409, 3.101, 6.504], [5.699, 7.319, 12.034], [6.904, 7.275, 5.294], [1.007, 5.356, 10.836], [9.207, 9.629, 13.297], [8.52, 2.298, 7.967], [7.133, 0.115, 11.765], [4.635, 0.208, 11.078], [2.857, 6.079, 7.811], [2.229, 4.468, 14.474], [9.085, 6.566, 15.379], [3.317, 1.069, 11.689], [9.892, 8.762, 9.479], [2.336, 10.35, 12.208], [10.346, 3.455, 6.246], [1.143, 9.414, 5.557], [1.011, 5.416, 12.461], [9.504, 8.189, 12.69], [4.306, 6.373, 5.69], [8.108, 4.556, 6.745], [7.948, 8.412, 7.378], [8.141, 2.042, 5.494], [8.634, 7.633, 11.4], [7.624, 2.599, 9.314], [6.798, 4.873, 11.565], [1.958, 8.987, 10.024], [5.505, 5.844, 11.418], [8.178, 8.204, 5.757], [6.148, 0.188, 10.465], [1.36, 10.481, 7.962], [1.685, 6.778, 5.563], [1.086, 3.792, 10.442], [6.373, 9.463, 9.4], [2.994, 7.879, 12.394], [8.206, 0.493, 6.047], [6.148, 6.028, 7.494], [6.85, 0.898, 13.194], [6.993, 0.261, 7.142], [9.474, 7.055, 13.88], [1.924, 8.879, 11.66], [1.627, 2.932, 8.091], [8.802, 3.104, 6.57], [0.529, 8.27, 12.122], [5.395, 8.51, 7.075], [6.852, 3.969, 8.996], [6.482, 1.506, 9.6], [4.924, 6.073, 9.879], [9.749, 0.4, 6.561], [2.838, 5.842, 6.217], [2.238, 3.038, 9.571], [9.215, 7.278, 9.906], [8.212, 6.325, 8.971], [6.639, 9.308, 7.81], [1.596, 1.596, 5.871], [7.769, 3.651, 12.031], [2.412, 4.269, 5.931], [2.4, 6.072, 10.393], [2.646, 1.688, 10.322], [9.667, 7.594, 5.568], [8.064, 9.692, 5.052], [3.495, 5.598, 9.277], [0.899, 9.18, 8.812], [7.376, 5.182, 8.062], [10.368, 6.154, 10.104], [8.405, 2.891, 10.705], [3.54, 3.979, 9.347], [4.616, 6.554, 22.136], [4.286, 8.304, 23.947], [3.137, 10.054, 23.521], [7.094, 4.804, 23.901], [6.182, 6.336, 18.146], [9.539, 8.307, 23.944], [7.137, 10.057, 21.942], [0.74, 4.858, 20.226], [0.473, 1.304, 22.415], [1.048, 6.672, 18.163], [5.73, 4.803, 22.423], [4.775, 4.84, 16.305], [3.14, 3.054, 23.519], [1.842, 4.809, 23.897], [7.56, 6.057, 15.479], [7.143, 6.548, 21.94], [0.506, 2.942, 18.331], [7.316, 10.254, 19.788], [4.613, 3.054, 22.128], [4.612, 10.057, 22.137], [9.864, 6.558, 22.132], [1.841, 1.304, 23.887], [9.538, 4.809, 23.948], [2.18, 10.039, 19.848], [3.582, 9.982, 18.155], [8.393, 6.554, 23.524], [5.728, 1.306, 22.426], [9.536, 1.3, 23.943], [8.391, 3.055, 23.53], [5.925, 1.293, 20.289], [1.888, 3.058, 21.935], [2.028, 3.059, 19.743], [4.624, 4.728, 18.338], [7.143, 3.055, 21.943], [3.233, 1.323, 19.926], [9.864, 3.058, 22.139], [0.734, 1.184, 20.28], [10.069, 1.104, 18.459], [9.857, 10.054, 22.126], [7.097, 8.304, 23.893], [5.73, 6.607, 15.854], [1.888, 10.051, 21.934], [1.892, 6.554, 21.935], [7.14, 3.073, 19.872], [7.319, 6.328, 19.778], [4.282, 1.309, 23.947], [2.943, 5.904, 13.248], [3.14, 6.553, 23.522], [3.225, 4.746, 19.924], [4.665, 1.404, 18.411], [2.19, 6.552, 19.831], [9.442, 7.666, 16.512], [5.943, 3.053, 18.311], [1.01, 10.041, 18.1], [0.478, 4.808, 22.42], [3.885, 9.519, 15.076], [1.844, 8.306, 23.892], [5.417, 8.364, 16.8], [3.346, 8.355, 20.178], [8.391, 10.054, 23.523], [7.094, 1.308, 23.902], [10.246, 8.258, 18.256], [6.328, 8.316, 20.137], [4.284, 4.8, 23.942], [0.477, 8.308, 22.416], [5.726, 8.305, 22.423], [6.22, 10.361, 18.137], [8.427, 1.57, 19.572], [5.926, 4.8, 20.303], [9.034, 6.95, 19.133], [8.339, 4.537, 19.333], [5.431, 0.246, 13.673], [9.809, 0.442, 14.76], [6.342, 8.404, 14.575], [2.392, 10.247, 16.198], [9.026, 9.72, 18.986], [4.328, 5.038, 12.251], [3.385, 3.05, 18.095], [10.146, 4.984, 18.207], [3.676, 2.786, 14.97], [7.61, 0.646, 14.631], [4.796, 8.274, 18.682], [6.912, 2.499, 12.858], [0.775, 9.678, 15.283], [4.841, 1.29, 16.343], [0.129, 4.136, 14.019], [9.988, 5.184, 15.708], [5.867, 10.124, 15.751], [4.85, 8.629, 13.31], [0.781, 8.344, 20.22], [9.399, 0.916, 16.661], [3.688, 6.632, 18.348], [10.473, 2.219, 14.123], [4.232, 6.852, 14.451], [2.181, 1.588, 15.838]]}, "structure_after_r2SCAN": {"cell_angstrom": [10.5, 10.5, 29.0], "elements": "O Si Si O O Si Si O O Si O O O O O O Si Si O O O O O Si O O O O O Si O O Si Si Si O O O O O Si O Si O O Si O Si O O O O O O Si Si Si O Si O Si O O O O O Si Si Si O O O O O Hf O O O O O Hf O Hf O Hf O O O O Hf O O O O O Hf O Hf Hf O Hf O O Hf Hf O O O O Hf O O Hf O O Hf Hf O Hf Hf O Hf Hf O O O Hf O O O O Hf O Hf O O Hf Hf O O O O O O Zr O Zr O O O Y Y O Zr O O O Zr O Zr Zr O O O O O O", "tags": "10001001011011011111001100001111101001110010110010011001110010110010011122221221212122121122222112222121121211221221121211111121211221122211111111111111111111111111111", "positions_angstrom": [[9.042, 4.255, 12.828], [0.858, 0.258, 6.439], [0.683, 7.931, 6.091], [0.767, 7.976, 7.721], [3.619, 2.129, 12.796], [5.648, 7.048, 6.346], [1.409, 3.101, 6.504], [5.768, 7.338, 11.916], [6.904, 7.275, 5.294], [1.052, 5.391, 10.775], [9.24, 9.625, 13.176], [8.52, 2.298, 7.967], [7.192, 0.145, 11.681], [4.653, 0.163, 11.061], [2.857, 6.079, 7.811], [2.302, 4.497, 14.347], [9.137, 6.521, 15.229], [3.351, 1.079, 11.643], [9.895, 8.788, 9.467], [2.331, 10.397, 12.165], [10.346, 3.455, 6.246], [1.143, 9.414, 5.557], [1.033, 5.48, 12.393], [9.562, 8.181, 12.6], [4.306, 6.373, 5.69], [8.108, 4.556, 6.745], [7.948, 8.412, 7.378], [8.141, 2.042, 5.494], [8.676, 7.597, 11.347], [7.62, 2.598, 9.298], [6.863, 4.892, 11.512], [2.002, 8.998, 9.978], [5.568, 5.85, 11.344], [8.178, 8.204, 5.757], [6.16, 0.196, 10.426], [1.36, 10.481, 7.962], [1.685, 6.778, 5.563], [1.148, 3.816, 10.43], [6.38, 9.454, 9.395], [3.066, 7.934, 12.301], [8.206, 0.493, 6.047], [6.148, 6.028, 7.494], [6.932, 0.928, 13.109], [6.993, 0.261, 7.142], [9.574, 7.045, 13.772], [1.969, 8.916, 11.606], [1.627, 2.932, 8.091], [8.802, 3.104, 6.57], [0.588, 8.276, 12.05], [5.395, 8.51, 7.075], [6.852, 3.969, 8.996], [6.453, 1.525, 9.572], [4.979, 6.068, 9.814], [9.749, 0.4, 6.561], [2.838, 5.842, 6.217], [2.279, 3.047, 9.544], [9.247, 7.273, 9.851], [8.23, 6.318, 8.946], [6.639, 9.308, 7.81], [1.596, 1.596, 5.871], [7.828, 3.673, 11.973], [2.412, 4.269, 5.931], [2.472, 6.083, 10.383], [2.696, 1.689, 10.273], [9.667, 7.594, 5.568], [8.064, 9.692, 5.052], [3.541, 5.597, 9.244], [0.899, 9.18, 8.812], [7.376, 5.182, 8.062], [10.436, 6.177, 9.995], [8.442, 2.878, 10.663], [3.582, 3.979, 9.308], [4.77, 6.57, 21.901], [4.44, 8.32, 23.712], [3.291, 10.07, 23.286], [7.249, 4.82, 23.665], [6.305, 6.368, 17.927], [9.693, 8.323, 23.709], [7.291, 10.074, 21.706], [0.882, 4.881, 20.001], [0.628, 1.32, 22.179], [1.182, 6.696, 17.929], [5.884, 4.819, 22.187], [4.866, 4.844, 16.109], [3.294, 3.07, 23.283], [1.996, 4.826, 23.662], [7.616, 6.007, 15.262], [7.297, 6.564, 21.704], [0.638, 2.965, 18.12], [7.457, 10.274, 19.557], [4.767, 3.07, 21.893], [4.766, 10.073, 21.901], [10.019, 6.574, 21.896], [1.995, 1.32, 23.652], [9.692, 4.826, 23.712], [2.316, 10.054, 19.623], [3.698, 9.995, 17.954], [8.547, 6.57, 23.289], [5.882, 1.322, 22.19], [9.69, 1.316, 23.707], [8.546, 3.071, 23.294], [6.067, 1.313, 20.06], [2.042, 3.074, 21.699], [2.16, 3.075, 19.51], [4.76, 4.739, 18.134], [7.298, 3.071, 21.708], [3.37, 1.341, 19.718], [10.018, 3.074, 21.904], [0.88, 1.201, 20.055], [10.203, 1.13, 18.248], [10.012, 10.07, 21.891], [7.251, 8.32, 23.658], [5.812, 6.627, 15.66], [2.042, 10.067, 21.699], [2.046, 6.57, 21.699], [7.282, 3.095, 19.632], [7.456, 6.351, 19.546], [4.436, 1.325, 23.712], [3.001, 5.952, 13.129], [3.294, 6.569, 23.287], [3.359, 4.762, 19.704], [4.799, 1.423, 18.212], [2.319, 6.569, 19.596], [9.464, 7.614, 16.375], [6.075, 3.066, 18.084], [1.129, 10.06, 17.886], [0.633, 4.824, 22.185], [3.973, 9.522, 14.912], [1.999, 8.322, 23.656], [5.485, 8.373, 16.603], [3.486, 8.37, 19.976], [8.546, 10.07, 23.288], [7.248, 1.324, 23.667], [10.368, 8.272, 18.044], [6.467, 8.336, 19.916], [4.439, 4.816, 23.706], [0.632, 8.324, 22.181], [5.88, 8.322, 22.187], [6.343, 10.362, 17.921], [8.561, 1.585, 19.354], [6.064, 4.815, 20.074], [9.192, 6.977, 18.991], [8.45, 4.564, 19.064], [5.513, 0.28, 13.57], [9.918, 0.455, 14.574], [6.439, 8.421, 14.406], [2.481, 10.261, 16.007], [9.156, 9.743, 18.752], [4.397, 5.052, 12.185], [3.514, 3.065, 17.874], [10.274, 5.003, 17.984], [3.77, 2.857, 14.88], [7.7, 0.648, 14.53], [4.92, 8.284, 18.483], [6.973, 2.532, 12.808], [0.849, 9.66, 15.127], [4.927, 1.305, 16.167], [0.227, 4.127, 13.884], [10.055, 5.158, 15.578], [5.97, 10.137, 15.596], [4.932, 8.676, 13.157], [0.922, 8.362, 19.987], [9.532, 0.982, 16.46], [3.814, 6.646, 18.133], [10.587, 2.204, 13.884], [4.302, 6.89, 14.307], [2.246, 1.598, 15.661]]}, "run_times": ["melt and quench of 2 cells with the learned potential PET-MAD, 64 runs (167 atoms): 2,131 to 6,857 s each on 4 vCPUs (AMD EPYC, Intel Xeon).", "r²SCAN relaxation, 127 runs (167 atoms): 118 to 1,053 s each on 16 vCPUs (AMD EPYC, Intel Xeon).", "HSE06 single point, 4 runs (167 atoms): 379 to 1,100 s each on 16 vCPUs (AMD EPYC)."]}